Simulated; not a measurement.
{"formula": "Cu3AsSe2S2", "space_group": "C2", "property": "plasma frequency and Fermi velocity", "method": {"name": "r²SCAN", "program": "The DFT code and BoltzTraP2 26.3.1", "known_error": "In our tests on 28 metals, its plasma frequencies missed the measured ones by 13% in the median and were mostly too high, most of all in the magnets Fe and FeSn, at 1.7 and 2.6 times the measured."}, "notes": ["BoltzTraP2 interpolated the bands from 2684 irreducible k-points. The sums over the Fermi surface are at 300 K, without spin–orbit coupling. The plasma frequency is Drude's, unscreened. All electrons are taken to have one mean free path λ, which isn't calculated. Correlations that make electrons heavier are left out.", "The remaining notes are on the crystal's structure and ground state.", "r²SCAN puts Cu's and Ag's filled d levels too high, so such a compound's gap is typically 0.6 to 1.1 eV too narrow, and can close."], "caution": "Some of these results are doubtful; see the notes after them.", "structure": {"cell": {"a": 12.012, "b": 5.402, "c": 5.421, "beta": 116.32}, "sites": [["Cu", "2a", 0, 0, 0], ["Cu", "4c", 0.2502, 0.4807, 0.2779], ["As", "2b", 0, 0.4658, 0.5], ["Se", "4c", 0.1302, 0.7299, 0.8806], ["S", "4c", 0.1252, 0.2283, 0.3742]], "relaxed_in": "r²SCAN", "starting_structure": "a calculated one from the Open Quantum Materials Database"}, "values": {"plasma_frequency_eV": 1.22, "rms_fermi_velocity_1e5_m_per_s": 2.8, "resistivity_times_mean_free_path_1e-16_ohm_m2": 97.0, "lowest_plasma_frequency_eV": 1.12, "highest_plasma_frequency_eV": 1.27, "resistivity_times_mean_free_path_along_best_axis_1e-16_ohm_m2": 89.0, "resistivity_times_mean_free_path_along_worst_axis_1e-16_ohm_m2": 112}, "ground_state": {"method": "r²SCAN", "program": "dft", "energy_above_hull_meV_per_atom": 24, "magnetic_order": "none"}, "notes_on_the_results": {"notes": ["The plasma frequency is 1.27 eV at 2° from the normal to the ab plane, 1.25 along b and 1.12 at 2° from a, with a root mean square of 1.22. On their own k-mesh, these sums have 0.14 states per eV and atom at the Fermi level.", "The resistivity times λ is 89.0 × 10⁻¹⁶ Ω m² at 11° from the normal to the ab plane, 92.9 along b and 112 at 11° from a, with a harmonic mean of 97.0.", "In this method it has few carriers, whose number rests on a slight overlap of the bands, so these figures are only rough."]}, "run_times": {"this_property": ["r²SCAN single point with band energies, 8 runs (8 atoms, 288 k-points): from 15 s (bands at 121 k-points) to 50 s (bands at 1,342 k-points) on 16 vCPUs (AMD EPYC), summing to 3.9 min.", "BoltzTraP2, band interpolation and Boltzmann transport, 4 runs (8 atoms, 4 bands): from 3 s (121 irreducible k-points) to 39 s (2,684 irreducible k-points) on 4 vCPUs, summing to 51 s.", "Together these used 66 vCPU-minutes."]}}